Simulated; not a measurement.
{"film": "amorphous InGaZnO₄ (cooled at 3 K/ps)", "defect": "an oxygen vacancy", "method": "Plane-wave PAW DFT in VASP 6.6.1, with the potentials In_d, Ga_d_GW, Zn, O and H, at 450 eV, in a periodic amorphous cell of about 72 metal atoms, made self-consistent at the one k-point (¼, ¼, ¼). Each run begins with a rough one in PBEsol, which in a charged cell gives a BRMIX warning, as it starts from neutral atoms. Every run is a single point at a structure that r²SCAN relaxed in our DFT code, in a cell that a learned potential had quenched. A defect's structure is a minimum from a search about one site. It needn't be the lowest there, nor its charge the stable one. The cell has one defect for about 100 O, and a uniform background cancels any charge. Its O are matched to the perfect film's by the least movement, which also names any vacant site, and a distance from the defect is from the nearest of that site and its H. r²SCAN and LAK are meta-GGAs, and HSE06 is a screened hybrid. A shift is a core electron's binding energy, as XPS sees it, less its element's mean in the perfect cell. An initial-state shift has no hole, and is that of the depth of r²SCAN's 1s level, for the metals too. A shift with the hole comes from the cost in total energy of taking an electron from one atom's O 1s, In 3d, Ga 2p or Zn 2p shell and out of the cell, while the valence electrons relax, without spin, and the atoms and the other core electrons are held. That cost less the 1s level's depth is set against its mean over eight O, or two atoms of that metal, drawn at random from the perfect cell, and the difference is added to the initial-state shift. A defect's cell is aligned with the perfect one on the levels of the half of the atoms that lie furthest from the defect. The atoms described are any hydroxyl's O, the nearest metal to any H on metal and, where electrons are trapped, the nearby metal or pair of metals whose spheres gain most s electrons in r²SCAN. Beside an H, those must also match the metals that hold the electrons in our DFT code. If that leaves no O or no metal, the most changed one is added, which is that within 4 Å whose 1s level the defect moves most, up or down. In, Ga and Zn count as bonded to O within 2.65, 2.35 and 2.5 Å, and to H within 2.45, 2.2 and 2.25, and H to O within 1.3.", "film's_making": "The film is modelled by 8 cubic, periodic and stoichiometric cells of 168 atoms, with no surface and no hydrogen of their own. A learned potential cooled each from a melt, at 3 K/ps from 1,900 to 700 K, at no pressure. r²SCAN relaxed the cells to zero pressure, though a cube keeps a shear stress of about 1 GPa, and aged them: it put a vacancy (neutral, and +2) or a proton at each O, or a hydride beside each metal atom, relaxed, undid that and relaxed again, and kept any form that was over 0.04 eV lower with no O–O or metal–metal bond. A wider search can still find lower ones. A sputtered or ALD film isn't made so, and its structure may differ.", "known_errors": "An initial-state shift can have the wrong sign beside a defect: in our first 450 or so defects, r²SCAN's hole added 0.4 to 1.0 eV at a hydroxyl, and took 0.3 to 1.0 eV from a metal with trapped electrons, 0.2 ± 0.1 from a hydride's metal and 0.1 ± 0.2 from an O beside a vacancy. Beside a charged defect that was alone, with no free carriers, the shifts would be roughly 0.2 eV higher for each positive charge and lower for each negative one, which can be 100% of them, and that isn't added. The few drawn atoms leave the zero of the shifts with a hole unsure by about 0.04 eV, or 8% of a shift of 0.5 eV. In five defects' cells, a cutoff of 600 eV or four k-points moved r²SCAN's shifts by at most 0.01 eV, or 2% of their mean size. Between gases, such shifts were within about 5% of those of PySCF with all electrons, though each metal had only two or three gases. No larger cell was tried, and no second code has repeated a film.", "lab_check": "Against hydroxyls' measured O 1s shifts in eight crystalline hydroxides and oxyhydroxides, r²SCAN's were 14% (0.16 eV) off on average, mostly too small, which passes our bar of 25%. LAK's and HSE06's were 12% off. In amorphous InGaZnO₄, ZnGa₂O₄ and ZnAl₂O₄, seven separations of O 1s from a metal's line, less the same in that metal's own oxide, were 92% (0.23 eV) off in r²SCAN, which misses that bar, though the sources themselves scatter by 0.1 to 0.3 eV. The shifts of metal–metal bonds in GaSe and InSe had the right sign and were 33% too small, but are too few for a test. No shift at a vacancy or a hydride was checked.", "series": "XPS shifts: oxygen vacancies in amorphous InGaZnO₄ (cooled at 3 K/ps)", "cell": {"name": "cell 2, site 154", "atoms_with_no_defect": "In24 Ga24 Zn24 O96", "side_Å": 12.95, "film's_density_g/cm³": 5.88}, "charge": "+2", "metals_about_the_vacant_site_in_the_perfect_film": "In2GaZn", "atoms_within_4_Å_of_the_defect_or_described_below,_by_their_numbers_in_this_cell,_xyz_in_Å": "the vacant site: 0.00 0.00 0.00; O 164: -0.68 1.17 1.24; In 10: -1.15 -1.94 -0.75; In 4: -0.85 -0.60 2.25; Zn 69: -0.02 2.50 -0.09; O 91: 1.91 2.04 -0.03; Ga 31: 2.83 0.48 -0.20; O 74: 0.85 -2.73 -0.39; O 153: 2.61 -0.79 1.13; O 105: -1.63 -2.20 1.23; O 120: -2.58 -0.57 -1.50; O 99: 2.57 -0.50 -1.83; O 144: -1.64 2.58 -1.14; O 128: -0.38 -1.85 -2.69; Ga 43: 1.20 -0.94 -3.03; Ga 42: 2.22 -2.58 0.83; O 127: 0.23 0.52 -3.60; Zn 51: -1.73 2.25 2.36; Zn 68: -3.12 1.44 -1.62; Zn 65: -1.63 -0.11 -3.45; O 112: 0.41 -1.43 3.61", "atoms": [{"line": "O 1s of atom 105", "is": "the most changed O within 4 Å", "neighbours_(and_how_many_O_each_metal_has)": "In at 2.05 Å (5 O), In at 2.06 Å (4 O), In at 2.17 Å (5 O)", "from_the_defect_Å": 3.0, "in_the_perfect_film": "In at 2.07 Å (6 O), In at 2.10 Å (5 O), In at 2.18 Å (5 O)", "moved_from_there_Å": 0.18, "initial-state_shift_in_r²SCAN_eV": 0.27, "of_which_the_change_from_the_perfect_film_eV": 0.68, "shift_with_the_hole_eV": {"r²SCAN": 0.12, "LAK": 0.14, "HSE06": 0.16}}, {"line": "In 3d of atom 10", "is": "the most changed metal within 4 Å", "neighbours": "O at 2.05, 2.09, 2.12, 2.18 and 2.19 Å; nearest metal In at 3.08 Å", "from_the_defect_Å": 2.38, "in_the_perfect_film": "O at 2.07, 2.10, 2.16, 2.19, 2.21 and 2.31 Å; nearest metal In at 3.16 Å", "moved_from_there_Å": 0.22, "initial-state_shift_in_r²SCAN_eV": 0.44, "of_which_the_change_from_the_perfect_film_eV": 0.71, "shift_with_the_hole_eV": {"r²SCAN": 0.4, "LAK": 0.42, "HSE06": 0.43}}], "other_atoms_within_4_Å": {"columns": "the atom (and its neighbours), its distance from the defect in Å, its initial-state shift in r²SCAN, and the change in that from the perfect film, in eV", "rows": ["O 164 (InZn2) 1.83 -0.14 0.12", "In 4 (4 O, was 5 O) 2.48 0.37 0.35", "Zn 69 (4 O, was 5 O) 2.51 -0.45 -0.43", "O 91 (Ga2Zn, was Ga2Zn2) 2.79 0.27 -0.55", "Ga 31 (4 O) 2.88 0.38 -0.02", "O 74 (In2Ga) 2.89 -0.11 0.32", "O 153 (InGa2) 2.95 0.33 -0.13", "O 120 (InGaZn2) 3.04 0.46 0.23", "O 99 (Ga3) 3.20 0.61 -0.21", "O 144 (GaZn2) 3.26 -0.50 -0.34", "O 128 (In2GaZn) 3.28 0.17 0.25", "Ga 43 (4 O) 3.39 0.03 0.03", "Ga 42 (4 O) 3.50 0.10 0.07", "O 127 (InGaZn) 3.64 -0.36 0.02", "Zn 51 (4 O) 3.69 0.25 0.35", "Zn 68 (4 O) 3.80 -0.15 -0.01", "Zn 65 (5 O) 3.82 -0.26 -0.19", "O 112 (In2Ga) 3.91 0.07 0.26"]}, "initial-state_shifts_in_r²SCAN_of_the_cell's_95_O": {"mean_change_from_the_perfect_film_of_the_11_within_4_Å_eV": 0.06, "greatest_eV": {"here": 0.95, "at_the_same_sites_in_the_perfect_film": 0.99}, "number_over_+0.8_eV": {"here": 2, "at_the_same_sites_in_the_perfect_film": 5}}, "rough_addition_to_the_shifts_beside_the_defect_if_it_were_alone,_with_no_background_or_free_carriers,_as_a_point_charge_in_the_film's_calculated_static_permittivity_eV": 0.4, "mean_seconds_for_one_hole_on_16_vCPUs,_with_the_last_two_starting_from_r²SCAN's_orbitals": {"the start in PBEsol": 219, "r²SCAN": 392, "LAK": 503, "HSE06": 2856}, "run_times": ["r²SCAN ground state, with core levels and field gradients, in VASP, 2 runs (167 to 168 atoms): 777 to 949 s each on 16 vCPUs (AMD EPYC).", "single points with a core hole in r²SCAN, then LAK, then HSE06, in VASP, 2 runs (167 atoms): 3,748 to 4,195 s each on 16 vCPUs (AMD EPYC, Intel Xeon).", "LAK ground state, with core levels and field gradients, in VASP (167 atoms): 1,001 s on 16 vCPUs (AMD EPYC).", "HSE06 ground state, with core levels and field gradients, in VASP (167 atoms): 3,352 s on 16 vCPUs (AMD EPYC)."]}